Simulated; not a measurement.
{"step": "RhCl3* → RhCl2* + Cl*", "face": "Rh(211)", "about": "Part of a network of reactions for the thermal atomic layer deposition of Rh on itself. The slab was cut from the crystal at rev-vdW-DF2's lattice (a = 3.811 Å), and is 8.4 Å thick, with its lowest 50% of atoms held. It has (111) terraces three atoms wide, between (100) steps. In rev-vdW-DF2's tests of this slab with Cl, CO and an adatom, a finer k-mesh than the energies' moved an energy of adsorption by up to 0.02 eV (1.3%), a wider cell (where the site was the same) by 0.006 eV (0.4%), and more held layers by 0.03 eV (1.7%), where the percentages are of those energies' mean size. The clean slab has no moment in rev-vdW-DF2, but r²SCAN+rVV10 has a magnetic state that is 2 meV an atom lower, which isn't used.", "method": "Plane-wave PAW DFT in our DFT code. rev-vdW-DF2 made the structures and vibrations, from starts that learned potentials proposed, and r²SCAN+rVV10, optB88-vdW and RPBE are single points on those structures. optB88-vdW is close kin to rev-vdW-DF2, so their agreement shows little, and RPBE has no dispersion, so it binds large fragments too weakly. A star marks what is adsorbed. Each fragment is alone in its cell on a clean face, where a film that grows is crowded and rough. Energies are electronic, with no zero-point energy unless they say so. The slab is Rh72, with its lowest 36 atoms held, in a cell of 1.07 nm² by 22.5 Å, with a dipole correction. Its k-mesh is 2×2 shifted for structures and 3×3 for energies, which are extrapolated from a Gaussian smearing of 0.2 eV. Each energy had a search for lower electronic states. rev-vdW-DF2's also tested for a magnet, and the other methods have spin only where it found one. Wavenumbers are with the slab held still, so by the reduced mass the stretch of a bond to one of its atoms is too low, by up to about half where that atom is much the lighter. Reactants and products are each at their lowest found, and apart, from runs that aren't among those timed here. For a metal complex that any cycle doses, a whole silane, H2, O2, O3 and N2O, that is only among the forms in which it lands from the gas. Free molecules and solids were relaxed in rev-vdW-DF2 too, in cells and meshes of their own, and each method has one cutoff for them and the slab. Atoms count as bonded within 1.22 times the sum of their covalent radii plus 0.1 Å, and hollows of different stacking aren't told apart.", "search": "The learned potential PET-MAD began 18 scans and 40 guesses with the bonds half made, and refined the lowest, which it also tried at 24 other places. Another learned potential climbed from 32 copies of the lowest tops. DFT tried 3 of the lowest paths, and a lower one may exist. Moves between sites and conformers are taken to be faster than the step. One calculator jumped between all these structures, which is the likely cause of any warning on its trajectory's energy.", "known_errors": ["Against 15 barriers of small molecules on Ru, Rh, Ir and NiAl, derived from measurements (three are those of functionals that match molecular beams, one of them RPBE), the mean absolute error was 0.41 eV (46% of the mean size) in rev-vdW-DF2, 0.50 (55%) in r²SCAN+rVV10, 0.35 (39%) in optB88-vdW and 0.16 (18%) in RPBE. On average rev-vdW-DF2 put the 7 from the gas 0.56 eV (77%) too low, the 5 splittings on the surface 0.29 eV (31%) too low and the 3 recombinations 0.28 eV (22%) too high. In rev-vdW-DF2, 29 differences between them of over 0.2 eV (0.87 on average) were 58% off, and 86% had the right sign. So rev-vdW-DF2 missed our pass mark (0.2 eV and 25%, with differences under 50% off and 85% right in sign). RPBE met it. Trends between faces are barely tested. No measured case had a halogen, a precursor or a large ligand, or was on Mo or a silicide.", "In all 26 whole reactions that were checked against tabulated enthalpies (of metal halides, carbonyls and RuO₄), all four methods put the way from the gaseous precursor to the film too far uphill, by a mean 1.6 to 1.9 eV a molecule (47% to 57% of the mean size). Their spread doesn't show this error, and how it's shared among the steps is unknown.", "A random 162 steps were searched again on PET-MAD alone, about three times as hard and from another seed. In rev-vdW-DF2 its top was over 0.1 eV lower (about 14% of a typical barrier) in 24, and that much higher in 11. Only 10 of the lower ones were converged saddles that lead to the products, and those were at most 0.5 eV lower.", "As a test of the program alone, VASP made r²SCAN+rVV10 single points on the same structures for 1099 steps of smaller fragments without spin. Its barriers differed from our DFT code's by a mean 0.004 eV (0.6% of their mean size), and by at most 0.03."], "outcome": "The top is a saddle that was converged on DFT's forces, with a negative curvature along its mode. DFT relaxations from its two sides gave the structures before and after it. Those could stop at 0.05 eV/Å, so either may be a shelf and no true minimum.", "top_above_the_reactants_eV": {"rev-vdW-DF2": 0.04, "r²SCAN+rVV10": 0.02, "optB88-vdW": 0.06, "RPBE": 0.07, "range": "0.05 eV, of values near zero (0.04 eV without RPBE)"}, "top_above_the_free_molecule_eV": {"rev-vdW-DF2": -6.18, "r²SCAN+rVV10": -6.68, "optB88-vdW": -6.06, "RPBE": -4.19, "range": "2.49 eV, 43% of their mean size (0.62 eV without RPBE)", "signs": "agree"}, "reaction_energy_eV": {"rev-vdW-DF2": -0.46, "r²SCAN+rVV10": -0.48, "optB88-vdW": -0.44, "RPBE": -0.63, "range": "0.19 eV, 38% of their mean size (0.04 eV without RPBE)", "signs": "agree"}, "rates": {"about": "By transition-state theory, at kT/h over the highest in free energy of the top and the two sides, with no tunnelling, diffusion or count of equivalent paths. Where two fragments meet, a constant is per site, and is to be multiplied by both coverages. The adsorbate's atoms vibrate harmonically on a rigid slab, with imaginary modes and those under 50 cm⁻¹ raised to that, which understates the entropy of what is loosely bound.", "°C": [200, 300, 400], "forward": {"rev-vdW-DF2_zero_point_change_to_the_top_eV": -0.01, "rev-vdW-DF2_prefactor_over_the_top_at_300_°C_per_s": "2.4e+12", "log10_rate_constant_per_s": {"rev-vdW-DF2": [12.0, 12.1, 12.1], "r²SCAN+rVV10": [12.2, 12.3, 12.3], "optB88-vdW": [11.8, 11.9, 12.0], "RPBE": [11.7, 11.9, 11.9], "range": [0.5, 0.4, 0.4], "range_without_RPBE": [0.4, 0.4, 0.3]}}, "backward": {"rev-vdW-DF2_zero_point_change_to_the_top_eV": -0.01, "rev-vdW-DF2_prefactor_over_the_top_at_300_°C_per_s": "2.6e+12", "log10_rate_constant_per_s": {"rev-vdW-DF2": [7.2, 8.1, 8.8], "r²SCAN+rVV10": [7.2, 8.1, 8.8], "optB88-vdW": [7.2, 8.1, 8.8], "RPBE": [5.1, 6.4, 7.3], "range": [2.1, 1.7, 1.5], "range_without_RPBE": [0.0, 0.0, 0.0]}}, "from_the_gas": {"about": "Of an ideal gas that is trapped at every collision, and then either leaves or takes this step, on 15 sites a nm².", "collisions_per_site_and_s_at_10_Pa": [5600.0, 5100.0, 4700.0], "log10_chance_per_collision": {"rev-vdW-DF2": [0.0, 0.0, 0.0], "r²SCAN+rVV10": [0.0, 0.0, 0.0], "optB88-vdW": [0.0, 0.0, 0.0], "RPBE": [0.0, 0.0, 0.0], "range": [0.0, 0.0, 0.0], "range_without_RPBE": [0.0, 0.0, 0.0]}}}, "in_rev-vdW-DF2": {"apart": {"RhCl3*": "Rh to 5 Rh; Cl to 2 Rh; Cl to 1 Rh (×2)", "RhCl2*": "Rh to 5 Rh; Cl to 1 Rh; Cl to 2 Rh", "Cl*": "Cl to 2 Rh"}, "along_the_path": {"before": {"eV_against_the_top_on_the_structures_mesh": -0.03, "parting_Rh1–Cl4_Å": 2.47, "bonded": "Rh to 5 Rh; Cl to 2 Rh; Cl to 1 Rh (×2)"}, "top": {"eV_against_the_top_on_the_structures_mesh": 0.0, "parting_Rh1–Cl4_Å": 2.73, "bonded": "Rh to 5 Rh; Cl to 2 Rh; Cl to 1 Rh; Cl to 3 Rh"}, "after": {"eV_against_the_top_on_the_structures_mesh": -0.5, "parting_Rh1–Cl4_Å": 5.53, "bonded": "Rh to 5 Rh; Cl to 2 Rh (×2); Cl to 1 Rh"}}, "at_the_top": {"bonds_to_the_slab_Å": {"Rh1–Rh(s)": [2.57, 2.63, 2.64, 2.69, 2.78], "Cl2–Rh(s)": [2.41, 2.44], "Cl3–Rh(s)": [2.4], "Cl4–Rh(s)": [2.44, 2.68, 2.7]}, "own_bonds_Å": {"Rh1–Cl2": 2.47, "Rh1–Cl3": 2.45, "Rh1–Cl4": 2.73}, "bader_charge_e": -0.88, "bader_charges_e": {"Rh1": 0.3, "Cl2": -0.38, "Cl3": -0.4, "Cl4": -0.41}, "work_function_eV": {"clean": 5.15, "with_it": 5.3}, "d_band_centre_of_the_bonded_atoms_when_clean_eV": -1.77, "largest_move_of_a_slab_atom_Å": 0.11, "wavenumbers_cm-1": "20i 64 92 100 114 123 146 177 189 195 211 241", "structure_Å": "Rh1 0.00 0.00 0.78; Cl2 -1.24 -1.71 2.05; Cl3 -0.71 2.22 1.53; Cl4 2.59 0.56 1.44; Rh(s) -1.01 0.77 -1.45; Rh(s) 1.11 -0.96 -1.41; Rh(s) 1.41 1.61 -0.75; Rh(s) -0.27 -2.67 0.07; Rh(s) -2.41 -0.95 0.05; Rh(s) -0.68 3.29 -0.61; Rh(s) 3.55 -0.15 -0.68; Rh(s) 3.87 2.44 0.03"}}, "doubts": ["Some of these results are doubtful; see the notes after them."], "notes_on_the_results": {"doubts": ["On PET-MAD the molecule broke as it landed in 81 of 112 tries, so it probably also has a faster way to split than this one."]}, "run_times": ["a search for a fragment's poses with the learned potential PET-MAD (76 atoms): 755 s on 16 vCPUs (AMD EPYC).", "a search for a step's saddles with the learned potential PET-MAD (76 atoms): 1,005 s on 16 vCPUs (AMD EPYC).", "rev-vdW-DF2 search for a saddle and its ends in our DFT code, with the learned potential PET-MAD choosing the steps, 2 runs (76 atoms): 728 to 1,065 s each on 16 vCPUs (AMD EPYC, Intel Xeon).", "rev-vdW-DF2 relaxation of a slab in our DFT code (72 atoms): 34 s on 16 vCPUs (AMD EPYC).", "rev-vdW-DF2 single point on a slab in our DFT code, with a search for lower electronic states, 3 runs (72 to 76 atoms): 15 to 448 s each on 16 vCPUs (AMD EPYC).", "r²SCAN+rVV10 single point on a slab in our DFT code, with a search for lower electronic states, 2 runs (72 to 76 atoms): 139 to 227 s each on 16 vCPUs (AMD EPYC).", "optB88-vdW single point on a slab in our DFT code, with a search for lower electronic states, 2 runs (72 to 76 atoms): 33 to 46 s each on 16 vCPUs (AMD EPYC).", "RPBE single point on a slab in our DFT code, with a search for lower electronic states, 2 runs (72 to 76 atoms): 38 to 84 s each on 16 vCPUs (AMD EPYC, Intel Xeon).", "searches for saddles and their ends with a learned potential, and not DFT (76 atoms): 29 s on one shared H100.", "rev-vdW-DF2 force constants of an adsorbate by finite differences in our DFT code (76 atoms): 632 s on 16 vCPUs (Intel Xeon)."]}